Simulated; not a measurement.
{"formula": "PtPb3Bi", "space_group": "P4_2/mnm", "property": "relaxed structure and formation energy", "method": {"name": "r²SCAN+rVV10", "program": "dft"}, "notes": ["A learned potential took the relaxation's first steps, and DFT finished it. No distortion of lower symmetry was looked for, except any that an order of spins or orbitals brings, so the crystal may be unstable against one.", "The hull is built from a list of measured and predicted phases of these elements, in the same method. Most of those were relaxed by a learned potential and then loosely by DFT, which in a few left the potential's cell as it was.", "In our tests the cohesive energies of 22 transition metals missed by 0.4 eV per atom on average, and a compound carries its elements' errors in proportion.", "Without spin–orbit coupling, which lowers free atoms of Tl, Pb, Bi and Po, the cohesive energy is too high.", "The states at the Fermi level are averaged over about 0.1 eV.", "A label such as Pb1 counts that element's sites, in the structure's order.", "The formation energy is relative to fcc Pt, fcc Pb and rhombohedral Bi.", "Our list of phases has no other structure of this formula, so none was compared."], "values": {"formation_energy_eV_per_atom": -0.156, "energy_above_hull_meV_per_atom": 4, "cohesive_energy_eV_per_atom": 3.75, "band_gap_eV": 0.0, "states_at_fermi_level_per_eV_per_atom": 0.39, "unenhanced_sommerfeld_coefficient_mJ_per_K2_per_mol_of_atoms": 0.91, "density_g_per_cm3": 12.6, "volume_Å3_per_atom": 27.04, "magnetic_order": "none", "formation_energy_with_spin_orbit_eV_per_atom": -0.107, "band_gap_with_spin_orbit_eV": 0.0, "states_at_fermi_level_with_spin_orbit_per_eV_per_atom": 0.43, "dimensions_of_bonding": 3, "is_polar": false, "nearest_neighbours_Å": {"Pt–Pt": 2.8, "Pt–Bi": 2.82, "Pt–Pb": 2.94}, "neighbours": {"Pt": "1 Pt at 2.80 Å, 2 Bi at 2.82 Å and 6 Pb (2 at 2.94 and 4 at 3.00 Å)", "Pb1": "4 Pt at 3.00 Å, 5 Pb (1 at 3.33 and 4 at 3.54 Å) and 4 Bi (2 at 3.71 and 2 at 3.73 Å)", "Pb2": "1 Pt at 2.94 Å, 3 Bi (2 at 3.41 and 1 at 3.44 Å) and 6 Pb (4 at 3.44 and 2 at 3.54 Å)", "Bi": "2 Pt at 2.82 Å (94° apart) and 10 Pb at 3.41 to 3.73 Å"}, "lowest_mixture_of_other_formulas": [{"formula": "PtPb4", "space_group": "P4/nbm", "share_of_atoms": 0.5, "formation_energy_eV_per_atom": -0.156, "structure_is_from": "the Materials Project"}, {"formula": "PtBi2", "space_group": "Pbca", "share_of_atoms": 0.3, "formation_energy_eV_per_atom": -0.274, "structure_is_from": "the Materials Project"}, {"formula": "Pb", "share_of_atoms": 0.2}], "energy_above_that_mixture_meV_per_atom": 4}, "structure": {"cell": {"a": 11.44, "c": 4.132}, "sites": [["Pt", "4f", 0.0867, 0.0867, 0], ["Pb", "4f", 0.3971, 0.3971, 0], ["Pb", "8i", 0.0034, 0.3302, 0], ["Bi", "4g", 0.2949, 0.7051, 0]], "relaxed_in": "r²SCAN+rVV10", "before_relaxation": {"source": "a calculated one from the Materials Project", "space_group": "P4_2/mnm", "cell": {"a": 11.696, "c": 4.178}, "sites": [["Pt", "4f", 0.0868, 0.0868, 0], ["Pb", "4f", 0.3974, 0.3974, 0], ["Pb", "8i", 0.0027, 0.3297, 0], ["Bi", "4g", 0.2939, 0.7061, 0]]}}, "notes_on_the_results": {"notes": ["The values with spin–orbit coupling rest on a further run, with no atom moved. All the others leave it out. In our tests on four compounds of Pb, formation energies lay 0.12 eV per atom below measured enthalpies on average without the coupling, and 0.03 below with it. The coupling's change in the states at the Fermi level is only rough, above all near a band's edge, since its tetrahedra aren't corrected for the bands' curvature.", "The relaxed crystal is itself among the listed phases, one from the Materials Project, and the Materials Project or the COD lists a sample in its space group.", "No moments survive from a start with parallel spins."], "on_the_method": {"known_error": "On compounds with a large volume per atom in our tests, it missed measured formation enthalpies by 0.06 eV per atom and volumes by 1.7% on average. Its competing phases and elements may have used any of our builds. Put on one zero, their energies agreed within 0.13 meV per atom in nine of ten, but about one magnetic run in fifty ended in another state."}}, "run_times": {"relaxation_and_ground_state": ["r²SCAN+rVV10 single point, 2 runs (20 atoms): 16 s (81 k-points, light settings) and 24 s (16 k-points, spin-polarised) on 4 vCPUs (AMD EPYC).", "r²SCAN+rVV10 single point (20 atoms, 81 k-points, spin-polarised, light settings): 8 s on 16 vCPUs (AMD EPYC).", "r²SCAN+rVV10 relaxation, 2 runs (20 atoms): 16 s (162 k-points, 4 steps) and 27 s (80 k-points, 7 steps) on 16 vCPUs (AMD EPYC).", "r²SCAN+rVV10 single point with band energies (20 atoms, 80 k-points, bands at 65 k-points): 28 s on 16 vCPUs (AMD EPYC).", "r²SCAN+rVV10 single point with density of states (20 atoms, 32 k-points, 256-point k-mesh for the density of states): 11 s on 16 vCPUs (AMD EPYC).", "r²SCAN+rVV10+SOC single point with density of states (20 atoms, 32 k-points, 256-point k-mesh for the density of states): 71 s on 16 vCPUs (Intel Xeon).", "Together these used 46 vCPU-minutes."]}}